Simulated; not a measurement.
{"material": "amorphous Hf₂Si₂O₅N₂", "defect": "Ta in place of Hf", "method": "These results are calculated by density functional theory, in the hybrid HSE06 unless a key names another functional. The film is modelled by 6 periodic cells, with no surface, which were chosen from 12 for a low energy, a wide gap and few dangling bonds. First the learned potential PET-MAD-S 1.6 quenched them from the melt at about 70 K/ps, with springs to keep hot anions from pairing. r²SCAN then aged each by keeping whichever of over 100 local disturbances lowered it, and r²SCAN+rVV10 relaxed it to zero stress. Plain r²SCAN then relaxed its atoms once more. Each site is a random Hf atom of a cell. The film only relaxes about the defect, and isn't melted or annealed with it, so an impurity that was there during growth may be bonded otherwise. Our plane-wave PAW DFT code relaxed each charge at fixed volume and spin, first in r²SCAN (500 eV) from distorted starts and from the neighbouring charges' structures, and then in HSE06 (450 eV) from the best of those, at Γ. Spin–orbit coupling and zero-point motion are left out. Charged cells have Kumagai and Oba's correction, and vertical levels that of Gake et al., both in our own code, with the film's dielectric constants from perturbation theory in r²SCAN, at Γ in one to three of its cells.", "known_error": "In our tests, mostly on vacancies, H and main-group guests in oxides and nitrides, a site's thermodynamic level in HSE06 moved by 0.05 eV in VASP at the same structures (root mean square), by 0.2 in a cell four times as large, and by 0.2 with 60% more starts, which moved a mean of six sites by 0.1. Most hardly moved, and a few by 1 eV or more. Those starts moved HSE06's vertical levels by 0.4 eV, and formation energies in both HSE06 and r²SCAN by 0.2, apart from two sites in Si₃N₄. Where we compared them, HSE06's gaps of such cells lay from about 1.5 eV under measured ones (SiO₂ and AlN) to about 1 over (Nb₂O₅), so whether a level near an edge is in a real film's gap isn't settled.", "check_against_measurements": "We found no measured level of an identified defect in an amorphous nitride. In HSE06, eleven vertical levels in amorphous oxides were 0.9 eV from measured absorption, photoemission and detrapping energies (root mean square), which misses our bar of 0.6, though an absorption also has the attraction that these leave out. The error in a change was 1.2 eV, against 2.1 for predicting none. HSE06's thermodynamic levels in two silicate glasses failed against redox potentials in melts: under 80% of pairs were in order, and changes were worse than predicting none. A melt compensates each charge and these cells don't, and the errors follow the defect's charge, by about 1 eV for each unit.", "definitions": "A level is the Fermi level at which two relaxed charges are equal in energy, whatever barrier lies between them. A vertical level keeps the atoms of its first charge, and has no attraction between electron and hole. Each method's edges are its own highest filled and lowest empty levels of the same cell with nothing added. They can be tail states, and they and the film's own traps can lie on the miscoordinated atoms that a fast quench leaves. U is the level at which a charge gains an electron less that at which it loses one. It is given only at sites where every carrier is on or beside the defect, and the spin on the Ta changes in both steps with no bond between anions made or broken, so its mean needn't be the difference of the mean levels. A carrier counts as spread if under about half of it lies in a sphere of 15 atoms' volume. So small a cell can't hold a shallow, hydrogen-like state. A state with no unpaired electron is spin-restricted. Each method has its own state of each charge, which is the lowest that it found, except that one with a spread carrier has to be 0.7 eV lower to count, and one with a carrier trapped elsewhere 0.5 eV. Charges that weren't tried can be lower, as the film itself can trap further carriers. A bond is any contact within 0.45 Å of the covalent radii's sum that no third atom bridges at over 80°. Formation energies have the Fermi level at the method's own valence edge, and exchange atoms with bcc Ta and hcp Hf. They leave out what the glass itself gained, where undoing the defect shows a gain. If the Ta held all the change, its formal valence would be the charge plus 4. An atom's spin or share is that in its Voronoi cell.", "charges_tried": ["+1", "0", "−1"], "site": "1 of 6", "place_angstrom": [10.49, 3.2, 0.88], "bonds_of_the_Hf_that_was_there_in_r2scan": "O at 2.01, N at 2.05, O at 2.05, O at 2.06, O at 2.07 Å", "the_host_cells_atoms_by_number_of_bonds_in_r2scan": {"Hf": {"5": 2, "6": 12, "7": 4, "8": 2}, "N": {"3": 13, "4": 7}, "O": {"2": 14, "3": 32, "4": 4}, "Si": {"4": 19, "5": 1}}, "structure_before_relaxing_made_from_the_r2scan_host": {"lattice_angstrom": [[10.863, -0.011, -0.057], [-0.015, 11.334, -0.1], [-0.055, -0.101, 10.907]], "positions_angstrom": {"Hf1": [5.56, 5.99, 1.09], "Hf2": [9.52, 10.22, 4.13], "Hf3": [1.74, 9.05, 3.22], "Hf4": [0.62, 1.36, 3.34], "Hf5": [0.44, 8.53, 8.6], "Hf6": [5.23, 2.88, 7.37], "Hf7": [8.93, 10.75, 7.78], "Hf8": [5.59, 2.89, 0.11], "Hf9": [8.07, 7.49, 9.51], "Hf10": [2.62, 6.98, -0.05], "Hf11": [9.38, 11.02, 0.49], "Hf12": [0.85, 6.94, 5.87], "Hf13": [4.26, 0.03, 8.98], "Hf14": [10.67, 5.39, 9.51], "Hf15": [6.47, 11.1, 5.69], "Hf16": [3.27, 2.99, 2.27], "Hf17": [4.59, 8.29, 8.82], "Hf18": [2.56, 3.46, 9.36], "Hf19": [7.2, 9.18, 2.26], "N20": [7.0, 2.75, 9.11], "N21": [5.1, 4.14, 2.03], "N22": [2.23, 5.58, 9.17], "N23": [4.67, 9.85, 10.13], "N24": [9.68, 6.85, 2.06], "N25": [2.04, 5.26, 6.29], "N26": [10.22, 7.36, 10.27], "N27": [6.91, 11.38, 7.78], "N28": [9.02, 3.53, 5.25], "N29": [5.99, 0.71, 10.44], "N30": [1.25, 2.93, 7.61], "N31": [9.37, 4.76, 0.18], "N32": [6.93, 4.03, 6.92], "N33": [4.03, 9.88, 7.51], "N34": [10.29, 5.86, 4.64], "N35": [5.71, 10.43, 1.79], "N36": [9.92, 0.91, 4.51], "N37": [3.99, 7.01, 7.16], "N38": [10.77, 8.49, 4.27], "N39": [1.44, 8.73, 6.78], "O40": [5.97, 8.06, 5.44], "O41": [4.52, 6.98, 10.51], "O42": [7.49, 5.12, 2.25], "O43": [2.63, 1.54, 3.88], "O44": [8.59, 0.45, 9.8], "O45": [7.48, 9.78, 0.13], "O46": [3.98, 4.35, 7.9], "O47": [4.36, 6.35, 4.48], "O48": [6.58, 3.48, 4.19], "O49": [6.21, 7.43, 2.85], "O50": [7.31, 10.29, 3.91], "O51": [8.21, 5.63, 8.79], "O52": [10.8, 1.52, 9.41], "O53": [7.52, 6.92, 0.5], "O54": [7.28, 5.79, 4.95], "O55": [7.12, 2.6, 1.53], "O56": [4.32, 2.18, 9.01], "O57": [5.87, 4.69, 10.51], "O58": [2.36, 0.46, 9.53], "O59": [0.76, 3.68, 10.27], "O60": [2.21, 8.35, 9.6], "O61": [2.5, 11.21, 5.72], "O62": [3.27, 2.7, 5.91], "O63": [0.99, 5.91, 0.66], "O64": [4.84, 1.06, 6.47], "O65": [6.5, 8.06, 8.6], "O66": [8.31, 7.91, 4.08], "O67": [3.19, 10.23, 2.58], "O68": [10.83, 6.69, 7.71], "O69": [9.93, 1.3, 1.49], "O70": [3.46, 3.32, 0.24], "O71": [1.38, 2.49, 1.76], "O72": [0.21, 10.65, 8.16], "O73": [9.12, 9.87, 2.11], "O74": [4.37, 1.33, 1.89], "O75": [9.16, 8.94, 8.51], "O76": [7.44, 1.4, 5.53], "O77": [3.6, 6.52, 1.88], "O78": [3.47, 8.83, 5.09], "O79": [0.75, 3.29, 4.92], "O80": [4.76, 11.59, 4.2], "O81": [8.56, 10.22, 5.97], "O82": [10.22, 3.71, 2.81], "O83": [2.68, 4.52, 3.42], "O84": [9.56, 3.7, 8.35], "O85": [0.22, 10.55, 10.66], "O86": [1.2, 8.28, 1.44], "O87": [1.98, 7.05, 3.89], "O88": [0.59, 10.74, 3.11], "O89": [9.6, 1.49, 7.09], "Si90": [9.81, 7.2, 3.74], "Si91": [3.15, 6.04, 3.4], "Si92": [1.84, 3.57, 6.14], "Si93": [4.4, 7.53, 5.61], "Si94": [0.8, 0.15, 9.53], "Si95": [2.78, 9.71, 6.39], "Si96": [9.0, 1.84, 5.51], "Si97": [4.45, 11.24, 2.57], "Si98": [10.89, 7.21, 0.93], "Si99": [6.84, 7.2, 4.36], "Si100": [6.62, 3.7, 2.58], "Si101": [10.59, 2.44, 8.05], "Si102": [8.58, 5.79, 1.21], "Si103": [3.05, 5.69, 7.61], "Si104": [5.96, 10.59, 0.13], "Si105": [7.14, 1.05, 9.25], "Si106": [7.87, 4.06, 8.36], "Si107": [10.3, 4.21, 4.35], "Si108": [3.53, 1.07, 5.26], "Si109": [7.45, 4.24, 5.35], "Ta110": [10.49, 3.2, 0.88]}}, "gap_in_hse06_ev": 4.63, "gap_in_r2scan_ev": 3.72, "levels": [{"charges": "+1/0", "above_valence_edge_in_hse06_ev": 3.08, "below_conduction_edge_in_hse06_ev": 1.55, "above_valence_edge_in_r2scan_ev": 2.48}, {"charges": "0/−1", "above_valence_edge_in_hse06_ev": 3.68, "below_conduction_edge_in_hse06_ev": 0.96, "above_valence_edge_in_r2scan_ev": 3.06}], "vertical_levels": [{"from_charge": "+1", "to_charge": "0", "above_valence_edge_in_hse06_ev": 4.3, "below_conduction_edge_in_hse06_ev": 0.34}, {"from_charge": "0", "to_charge": "+1", "above_valence_edge_in_hse06_ev": 1.89, "below_conduction_edge_in_hse06_ev": 2.74}, {"from_charge": "−1", "to_charge": "0", "above_valence_edge_in_hse06_ev": 2.19, "below_conduction_edge_in_hse06_ev": 2.44}], "u_by_charge_in_hse06_ev": {"0": 0.6}, "states_in_hse06": [{"charge": "+1", "unpaired_electrons": 0, "lowest_of_the_charges_tried_at_fermi_levels": "below 3.08 eV", "formation_energy_in_r2scan_ev": 0.41, "correction_included_in_hse06_ev": 0.07, "bonds_of_the_added_Ta": "O at 1.91, O at 1.91, N at 1.92, O at 1.95, O at 2.04, O at 2.69 Å", "unpaired_electrons_tried_in_either_method": [0], "starts": {"HSE06": 1, "r²SCAN": 7}, "largest_force_ev_per_angstrom": 0.026, "relaxed_positions_of_atoms_that_moved_over_0.15_angstrom": {"Hf11": [9.24, 11.26, 0.54], "Hf13": [4.13, 0.01, 9.13], "N33": [3.91, 9.91, 7.64], "O58": [2.27, 0.54, 9.72], "O63": [0.97, 5.8, 0.76], "O69": [9.83, 1.7, 1.3], "O72": [0.23, 10.56, 8.33], "O73": [9.1, 10.02, 2.11], "O82": [10.27, 3.93, 2.8], "O85": [0.09, 10.73, 10.84], "Ta110": [10.58, 3.42, 0.98]}}, {"charge": "0", "unpaired_electrons": 1, "carriers": "on or beside the defect", "lowest_of_the_charges_tried_at_fermi_levels": "above 3.08 eV and below 3.68 eV", "formation_energy_in_r2scan_ev": 2.89, "bonds_of_the_added_Ta": "N at 1.95, O at 1.97, O at 2.02, O at 2.05, O at 2.10 Å", "atoms_with_most_spin": [{"atom": "Ta110", "spin": 0.73}], "unpaired_electrons_tried_in_either_method": [1], "starts": {"HSE06": 2, "r²SCAN": 12}, "largest_force_ev_per_angstrom": 0.021}, {"charge": "−1", "unpaired_electrons": 0, "carriers": "on or beside the defect", "lowest_of_the_charges_tried_at_fermi_levels": "above 3.68 eV", "formation_energy_in_r2scan_ev": 5.95, "correction_included_in_hse06_ev": 0.2, "bonds_of_the_added_Ta": "O at 1.98, N at 1.99, O at 2.03, O at 2.04, O at 2.07 Å", "other_minima": [{"uncorrected_energy_over_this_in_hse06_ev": 0.36, "unpaired_electrons": 2, "carriers": "some trapped elsewhere in the film"}], "unpaired_electrons_tried_in_either_method": [0, 2], "starts": {"HSE06": 2, "r²SCAN": 20}, "largest_force_ev_per_angstrom": 0.016, "relaxed_positions_of_atoms_that_moved_over_0.15_angstrom": {"Hf4": [0.72, 1.34, 3.47], "Hf9": [7.94, 7.59, 9.52], "Hf11": [8.93, 12.21, 0.86], "Hf13": [3.92, 0.0, 9.33], "N20": [6.86, 2.72, 9.05], "N21": [5.19, 3.98, 1.95], "N23": [4.46, 9.76, 10.34], "N29": [5.9, 0.58, 10.37], "N30": [1.15, 3.04, 7.59], "N33": [3.81, 10.0, 7.73], "N35": [5.86, 10.51, 1.8], "N36": [10.2, 0.84, 4.78], "N39": [1.32, 8.87, 6.79], "O43": [2.78, 1.61, 3.87], "O45": [7.27, 9.44, 0.03], "O50": [7.27, 10.14, 4.01], "O51": [8.02, 5.65, 8.82], "O52": [10.7, 1.6, 9.29], "O55": [7.21, 2.38, 1.5], "O58": [2.12, 0.58, 9.97], "O64": [4.96, 1.16, 6.34], "O69": [9.91, 1.87, 2.38], "O72": [0.09, 10.52, 8.81], "O73": [8.96, 10.44, 2.17], "O75": [9.08, 8.82, 8.36], "O76": [7.57, 1.37, 5.32], "O78": [3.51, 8.86, 5.25], "O82": [10.22, 4.28, 2.74], "O85": [-0.17, 11.39, 11.29], "Si94": [0.54, 0.32, 9.99], "Si100": [6.71, 3.57, 2.52], "Si104": [5.92, 10.44, 0.11], "Ta110": [10.51, 3.32, 1.03]}}]}